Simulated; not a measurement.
{"formula": "La2Pd3ZnSi4", "space_group": "P-4m2", "property": "optical response and colour of a metal", "method": {"name": "r²SCAN", "program": "dft", "known_error": "In our tests on 21 metals, its reflectance near 633 nm missed the measured one by 4 percentage points in the median, but by 19 to 28 in copper, TiN and AuAl₂, and in an earlier test by 38 in VN."}, "notes": ["The spectrum is that of independent particles, without local fields or spin–orbit coupling. The free electrons' damping isn't calculated, but taken as 0.1 eV. The transitions between bands are smeared by 0.1 eV, and their lifetimes, which would smooth peaks and dips, are left out.", "A reflectance is a flat surface's at normal incidence, and the colour is that of its mirror reflection in daylight. They and ε are means over polarisations. The film is free-standing and has that mean ε, and the sunlight is AM1.5G. The sphere is far smaller than the wavelength, and a value for a range is a mean over photon energy. The dip is the lowest clear local minimum from 390 to 750 nm, and its place is only rough.", "r²SCAN misplaces the f levels of La, so the transitions from or to them are unreliable.", "The lowest plasmon is taken as the first energy at which ε₁ rises through zero with an ε₂ under 2, or under 5 if that zero is sharp. The strongest peak of energy loss can lie far higher. Over 8 eV ε₁ often grazes zero, so the plasmon can be many eV wide, and another zero could have counted. Its energy hasn't been tested against measurement."], "structure": {"cell": {"a": 4.257, "c": 10.14}, "sites": [["La", "2g", 0, 0.5, 0.253], ["Pd", "1a", 0, 0, 0], ["Pd", "2g", 0, 0.5, 0.6189], ["Zn", "1b", 0.5, 0.5, 0], ["Si", "1c", 0.5, 0.5, 0.5], ["Si", "1d", 0, 0, 0.5], ["Si", "2g", 0, 0.5, 0.8645]], "relaxed_in": "r²SCAN", "starting_structure": "a calculated one from the Alexandria database"}, "values": {"unscreened_plasma_energy_of_free_electrons_eV": 4.64, "least_unscreened_plasma_energy_over_polarisations_eV": 2.9, "polarisation_of_plasmon_and_onset": "across c", "lowest_plasmon_eV": 14.92, "interband_onset_eV": null, "reflectance_percent": {"450 nm": 45, "550 nm": 48, "633 nm": 47, "650 nm": 46}, "permittivity_at_633_nm": {"ε1": 2.4, "ε2": 16}, "dip_in_reflectance": {"wavelength_nm": 670, "reflectance_percent": 46}, "interband_ε2": {"0.5 eV": 51, "0.75 eV": 31, "1 eV": 26, "1.25 eV": 18, "1.5 eV": 15, "2 eV": 16, "3 eV": 11, "5 eV": 7.3}, "colour_CIELAB": {"L*": 75, "a*": 0, "b*": 4, "C*": 4}, "sunlight_absorbed_by_an_opaque_piece_percent": 44, "daylight_through_a_10_nm_film_percent": 30, "width_of_hyperbolic_range_eV": 0.0, "absorption_of_a_small_sphere_in_water_um2_per_um3": {"400 to 700 nm": 18, "700 to 1350 nm": 7.9}, "mean_interband_ε2_from_800_to_2500_nm": 25}, "ground_state": {"method": "r²SCAN", "program": "dft", "energy_above_hull_meV_per_atom": 20, "magnetic_order": "none"}, "notes_on_the_results": {"notes": ["The free electrons' plasma energy is 4.64 eV (5.3 across c and 2.9 along c). The plasmon is given for light polarised across c, where the crystal conducts best. That polarisation's ε₁ first rises through zero at 1.72 eV, but with an ε₂ of 15 that is too damped to count as a plasmon. The lowest zero that is sharp, or has little loss, is the plasmon at 14.92 eV.", "For light polarised across c, the ε₂ of the transitions between bands is already over 1 at 0.3 eV, the lowest energy that is looked at, so no onset is given. A clear window, in which it stays under 1 just above the plasmon, is looked for only where the plasmon lies under 5 eV.", "At 633 nm, depending on the polarisation, it reflects 49% across c and 43% along c, a contrast of 6 points.", "The absorption of a small sphere of it in water has no strong, clear peak between 0.5 and 5 eV, but rises to 61 μm² per μm³ by 5 eV. The sphere's plasmon needs ε₁ near −3.5 and a small ε₂.", "From 2.71 eV to 3.69 eV, ε₁ is negative for one polarisation and positive for another, and that is the widest of several such stretches. But to count as hyperbolic it has to be larger in size than ε₂ in both, and no such range is 0.05 eV wide. Within that stretch it comes nearest at 3.36 eV, where ε is −1.0 + 10i across c and 2.4 + 11i along c."]}, "run_times": {"this_property": ["r²SCAN single point with independent-particle optics (10 atoms, 294 k-points, 147-point k-mesh for the optics, 147 bands, k·p interpolation between the k-points): 73 s on 4 vCPUs (AMD EPYC)."]}}